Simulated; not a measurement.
{"formula": "YRh3O6", "space_group": "Cmmm", "property": "magnetic moments under pressure", "method": {"name": "r²SCAN, from cells of slightly less and more volume with the shape and atoms relaxed, at 0 K", "program": "dft", "known_error": "In our tests of r²SCAN on three strongly magnetic metals, the net moment's fall with pressure was within 12% of the measured one in two of them, but three times too small in YFe₂, and in 29 crystals whose d ln m/d ln V was 1 or more, another meta-GGA found no magnetic order in half, and typically differed by a factor of two in the rest."}, "notes": ["The remaining notes are on the crystal's structure and ground state.", "Without a U, r²SCAN can turn an insulating oxide or halide with moments into a metal.", "r²SCAN can give a metal moments that are too large, or that the real one lacks, and can choose the wrong order."], "caution": "The crystal's structure or ground state is in some doubt; see the notes after the results.", "values": {"log_moment_slope_with_log_volume": 1.77, "hydrostatic_bulk_modulus_GPa": 216}, "structure": {"cell": {"a": 7.114, "b": 10.032, "c": 3.256}, "sites": [["Y", "2a", 0, 0, 0], ["Rh", "2b", 0.5, 0, 0], ["Rh", "4f", 0.25, 0.25, 0.5], ["O", "4j", 0, 0.1547, 0.5], ["O", "8p", 0.2021, 0.3685, 0]], "relaxed_in": "r²SCAN", "starting_structure": "a calculated one from the Alexandria database"}, "ground_state": {"method": "r²SCAN", "program": "dft", "energy_above_hull_meV_per_atom": 40, "magnetic_order": "antiferromagnetic"}, "notes_on_the_results": {"notes": ["With 2% less and more volume (steps of 0.02 in ln V), and the shape and atoms relaxed, in the same magnetic order, the pressure changes by +4.51 and −4.12 GPa, which is a bulk modulus of 216 GPa. Each 1% of volume changes a by 0.32%, b by 0.27% and c by 0.41%.", "The integral of the spin density's size, which is 0.13 μB per atom, changes by −3.69% when squeezed and by +3.38% when stretched, so d ln m/d ln V is 1.77.", "The remaining notes are on the crystal's structure and ground state.", "A non-collinear magnetic order, of which none was calculated, is likely to be lower.", "In its magnetic order, a distortion shifts atoms by up to 0.03 Å, which is averaged out in the structure that is given.", "The ground state leaves out spin–orbit coupling, which is strong on Rh, and can change or remove the moments, and with them the order and any gap."]}, "run_times": {"this_property": ["r²SCAN relaxation in a fixed cell, 6 runs (40 atoms, 192 k-points, spin-polarised): from 2.0 min (2 steps) to 3.5 min (4 steps) on 16 vCPUs (AMD EPYC), summing to 17 min."]}}